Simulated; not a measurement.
{"what": "The passage of one Sb atom through monolayer 1H-NbS₂ with no defect.", "series": ["Metals through monolayer 1H-NbS₂ with no defect (the metal changes)", "Sb through openings in monolayer 1H-NbS₂ (the opening changes)", "Sb through sheets with no defect (the sheet changes)"], "method": "Plane-wave PAW DFT in our DFT code, with a smooth cutoff about 330 eV, Gaussian smearing of 0.1 eV, a dipole correction and a search for lower electronic states at each minimum and top. Structures, and every value that names no other method, are from rev-vdW-DF2 on a shifted 2×2 k-mesh, at its own lattice constant. The values of r²SCAN+rVV10, RPBE are single points at those structures, and not their own minima or saddles. RPBE has no dispersion. In our tests r²SCAN+rVV10 made cells of this sheet magnetic with no guest, which is probably false and makes that method's values noisy. Each value under energies includes the change that rev-vdW-DF2 gave on a shifted 4×4 k-mesh. The periodic cell is neutral, with one guest, and the sheet free-standing, with no substrate, metal film or field. Energies are static, with no zero-point or thermal terms, and with collinear spin and no spin–orbit coupling.", "search": "The learned potential PET-MAD-S 1.6 proposed the structures: it dropped the atom on up to ten spots of each face (or of one, where they're alike) and put it at 16 random places in the sheet, all within 2.5 Å of the cell's middle, and relaxed 6 ways through, of which 2 had their minima relaxed in DFT. The minima and tops given here were then relaxed in rev-vdW-DF2, with every atom free and the cell fixed, the tops by a climbing elastic band. The atom was also dropped on any of the usual sites that those lacked in rev-vdW-DF2 itself. The path is the lowest over all those hops, which may be joined through copies by symmetry. Hops that looked far lower than the highest weren't climbed. No path was tried on which the atom stays behind in place of one of the sheet's, so a lower route may exist.", "lab_check": "The barriers are unchecked, as we found no measured one for a metal's passage through a known opening. Against related measurements, mostly on supported sheets or bulk crystals, r²SCAN+rVV10 missed two of our marks. Taking a top under the free atom's energy plus 0.3 eV as passable, it gave 4 of 5 reported outcomes (3 of them inferred with DFT's help), but not the only one that was blocked, Au at bilayer silica. For K on graphene it gave a binding 46% (0.46 eV) stronger, and a height just over 7% lower, than those on graphite, against marks of 25% and 7%. It met our marks on 6 bond lengths in graphene's holes (1.2% off on average; 4 are EXAFS fits of N-doped carbon powders) and on adatoms' sites and magnetism (5 of 6 right, but not Co's site).", "known_errors": "The search can miss a lower path or minimum. A second one, with other random starts and twice the effort, moved 5 of 58 random cases' barriers by over 0.1 eV: one down by 0.4 eV (53%), and four up by 8 to 14%. Another learned potential led DFT to a barrier over 0.1 eV lower in 2 of 27 (by 4 to 5%), and to such a deeper minimum in 1 of 28 (by 7% of its binding). Cells about twice as large moved 10 barriers by 0.05 eV on average (1.5% of their mean, but 45% of the smallest), and their binding energies by up to 7%, though the cases that depend most on the k-mesh weren't among them. In 4 cases VASP, on the same structures, differed by up to 0.02 eV in the barrier (at most 8%) and up to 0.13 eV in the binding energy (29% of that one).", "definitions": "A minimum counts if the guest has pulled none of the sheet's atoms from its place, or else only where no other was found. A landing is the lowest such one that an atom dropped from that side relaxed into, which can lie within the sheet, or at which the proposed paths stopped at over 2.1 Å from the middle on that side, if the way from there has the same top. A barrier is the path's top over that landing, so it leaves out the energy to get away again afterwards. The binding energy is the free atom's and the empty sheet's, less that of the deepest minimum that counts, which needn't lie on the path. A height is over the sheet's middle plane, as that lies about the atom. The solid metal is rhombohedral Sb.", "empty_sheet": {"cell": "Nb16S32", "unstrained_lattice_constant_A": 3.332, "faces_are_alike": true, "widest_straight_channel_radius_to_the_nuclei_A": 1.91, "cell_moment_muB": {"rev-vdW-DF2": 0.0, "r²SCAN+rVV10": 0.0, "RPBE": 0.03}, "work_function_of_the_upper_face_eV": 6.26}, "free_atom_moment_muB": {"rev-vdW-DF2": 3.0, "r²SCAN+rVV10": 3.0, "RPBE": 3.0}, "energies": {"barrier_from_above_eV": {"rev-vdW-DF2": 5.05, "r²SCAN+rVV10": 5.35, "RPBE": 5.27}, "binding_energy_eV": {"rev-vdW-DF2": 2.94, "r²SCAN+rVV10": 2.29, "RPBE": 2.04}, "top_over_the_free_atom_eV": {"rev-vdW-DF2": 2.11, "r²SCAN+rVV10": 3.06, "RPBE": 3.22}, "deepest_minimum_over_the_solid_metal_eV": {"rev-vdW-DF2": -0.02}, "top_over_the_solid_metal_eV": {"rev-vdW-DF2": 5.03}}, "agreement": {"barrier_from_above": "The 3 functionals span 0.30 eV (6% of rev-vdW-DF2's value), and agree on the sign.", "binding_energy": "The 3 functionals span 0.90 eV (31% of rev-vdW-DF2's value), and agree on the sign.", "top_over_the_free_atom": "The 3 functionals span 1.11 eV (53% of rev-vdW-DF2's value), and agree on the sign."}, "rates": {"about": "log₁₀ of the passages a second of an atom at the upper landing, by Arrhenius's law with an assumed, and not calculated, attempt frequency of 10¹³ per second. It leaves out getting away on the far side, and the atom's leaving by easier ways.", "at_100_C": {"rev-vdW-DF2": -55.2, "r²SCAN+rVV10": -59.3, "RPBE": -58.2, "spread_in_decades": 4.1}, "at_400_C": {"rev-vdW-DF2": -24.8, "r²SCAN+rVV10": -27.1, "RPBE": -26.5, "spread_in_decades": 2.2}}, "landing_from_above": {"height_A": 2.99, "nearest_neighbours_A": {"S": [2.52, 2.52, 2.52], "Nb": [2.98]}, "guest_hirshfeld_moment_muB": 0.0, "guest_bader_charge_e": 1.0, "largest_move_of_a_sheet_atom_A": 0.16, "cell_moment_muB": {"rev-vdW-DF2": 0.0, "r²SCAN+rVV10": 0.94, "RPBE": 0.54}, "work_function_of_the_upper_face_eV": 5.44}, "top_of_the_path": {"height_A": -0.0, "nearest_neighbours_A": {"S": [2.41, 2.41], "Nb": [2.54, 2.65, 2.87]}, "guest_hirshfeld_moment_muB": 0.0, "guest_bader_charge_e": 0.66, "sheet_bonds_opened": ["Nb–S from 2.49 to 4.29 Å", "Nb–S from 2.49 to 4.29 Å"], "sheet_bonds_made": ["Nb–S from 4.14 to 2.62 Å", "Nb–S from 4.14 to 2.62 Å"], "largest_move_of_a_sheet_atom_A": 1.61, "cell_moment_muB": {"rev-vdW-DF2": 0.0, "r²SCAN+rVV10": 2.35, "RPBE": 0.0}, "work_function_of_the_upper_face_eV": 6.04, "energy_of_bending_the_sheet_alone_eV": 6.2}, "path": {"about": "From above to below, in rev-vdW-DF2, without the finer mesh. Energies count from the landing from above, and the images' include the smearing's entropy.", "steps": [{"minimum_eV": 0.0, "height_A": 2.99, "nearest_neighbours_A": {"S": [2.52, 2.52, 2.52], "Nb": [2.98]}}, {"hop": "climbed", "top_eV": 5.1, "images_height_A": [2.99, 2.54, 1.48, 0.79, -0.0, -0.9, -1.41, -2.44, -2.99], "images_eV": [0.0, 2.04, 2.89, 4.77, 5.1, 4.4, 2.93, 2.27, 0.0], "images_cell_moment_muB": [0, 0, 0, 0, 0, 0, 0, 0, 0]}, {"minimum_eV": 0.0, "height_A": -2.99, "nearest_neighbours_A": {"S": [2.52, 2.52, 2.52], "Nb": [2.98]}}], "higher_paths_tops_eV": [5.32]}, "structures": {"about": "Cartesian positions in Å, from rev-vdW-DF2, of the guest and of 24 of the sheet's atoms about its way.", "cell": [[13.329, 0.0, 0.0], [-6.664, 11.543, 0.0], [0.0, 0.0, 17.0]], "empty": ["Nb 0.02 1.92 0.00", "S 1.66 0.96 1.58", "S 1.66 0.96 -1.58", "Nb -1.67 4.81 0.00", "S -0.01 3.85 1.56", "S -0.01 3.85 -1.56", "Nb 1.66 -0.95 0.00", "S 3.32 -1.92 1.56", "S 3.32 -1.92 -1.56", "Nb 3.31 1.93 0.00", "Nb 1.68 4.79 0.00", "S 3.33 3.85 1.57", "S 3.33 3.85 -1.57", "S -3.34 -1.92 1.56", "S -3.34 -1.92 -1.56", "Nb -3.35 1.93 0.00", "S -1.67 0.96 1.55", "S -1.67 0.96 -1.55", "S -3.33 3.85 1.58", "S -3.33 3.85 -1.58", "Nb -0.02 -3.84 0.00", "Nb -1.66 -0.98 0.00", "S 0.00 -1.92 1.57", "S 0.00 -1.92 -1.57"], "landing_from_above": ["Sb 1.67 -0.96 3.06", "Nb -0.07 1.92 0.00", "S 1.67 1.10 1.61", "S 1.66 0.95 -1.49", "Nb -1.67 4.79 -0.03", "S -0.01 3.86 1.55", "S 0.00 3.83 -1.58", "Nb 1.67 -0.96 0.07", "S 3.46 -1.99 1.61", "S 3.32 -1.91 -1.49", "Nb 3.40 1.92 0.00", "Nb 1.66 4.81 -0.02", "S 3.34 3.86 1.55", "S 3.33 3.84 -1.57", "S -3.35 -1.92 1.55", "S -3.32 -1.92 -1.58", "Nb -3.32 1.92 -0.01", "S -1.70 0.98 1.59", "S -1.66 0.96 -1.59", "S -3.35 3.85 1.54", "S -3.35 3.85 -1.58", "Nb 0.04 -3.90 0.01", "Nb -1.70 -0.90 0.00", "S -0.12 -1.99 1.61", "S 0.01 -1.92 -1.48"], "top_of_the_path": ["Sb -0.34 1.01 0.00", "Nb 1.17 3.05 0.00", "S 1.83 0.97 1.60", "S 1.83 0.97 -1.60", "Nb -1.58 4.80 0.00", "S 0.05 4.16 1.75", "S 0.05 4.16 -1.75", "Nb 1.64 -1.06 0.00", "S 3.28 -1.98 1.58", "S 3.28 -1.98 -1.58", "Nb 3.55 1.72 0.00", "Nb 1.81 5.48 0.00", "S 3.19 3.78 1.50", "S 3.19 3.78 -1.50", "S -3.41 -1.98 1.61", "S -3.41 -1.98 -1.61", "Nb -3.48 1.86 0.00", "S -2.03 0.75 1.70", "S -2.03 0.75 -1.70", "S -3.28 3.79 1.54", "S -3.28 3.79 -1.54", "Nb -0.04 -3.91 0.00", "Nb -1.78 -1.21 0.00", "S -0.02 -2.03 1.59", "S -0.02 -2.03 -1.59"]}, "run_times": ["relaxation with rev-vdW-DF2 in our DFT code (3 atoms): 11 s on 8 vCPUs (AMD EPYC).", "starting structures, relaxed by the learned potential PET-MAD-S 1.6 (48 atoms): 43 s on 4 vCPUs (AMD EPYC).", "rev-vdW-DF2 relaxations in our DFT code, with searches for lower electronic states, 9 runs (48 to 49 atoms): 61 to 212 s each on 16 vCPUs (AMD EPYC, Intel Xeon).", "a search for resting places and paths, by the learned potential PET-MAD-S 1.6 (49 atoms): 595 s on 8 vCPUs (Intel Xeon).", "rev-vdW-DF2 climbing elastic band in our DFT code, with a search for lower electronic states at its top, 2 runs (49 atoms): 234 to 270 s each on 16 vCPUs (AMD EPYC).", "single points in our DFT code, with searches for lower electronic states, by rev-vdW-DF2, r²SCAN+rVV10, RPBE, 4 runs (1 to 49 atoms): 43 to 1,366 s each on 16 vCPUs (AMD EPYC).", "single points in our DFT code, with searches for lower electronic states, by rev-vdW-DF2 (48 atoms): 102 s on 16 vCPUs (AMD EPYC).", "rev-vdW-DF2 relaxation of the solid metal in our DFT code (2 atoms): 15 s on 8 vCPUs (AMD EPYC)."]}